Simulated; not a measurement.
{"formula": "Cu2SnCl6", "space_group": "R-3", "property": "effective masses", "method": {"name": "r²SCAN+rVV10 without spin–orbit coupling or phonons, as the bare bands' conductivity masses, averaged over each edge's carriers at 300 K", "program": "The DFT code and BoltzTraP2 26.3.1"}, "notes": ["A carrier's mass is the harmonic mean over directions.", "The distance to the next band is the least at one k-point, among the states within 0.1 eV of the edge.", "Spin–orbit coupling on its heavy atoms can change the masses markedly.", "Spin–orbit coupling splits a degenerate valence top, and can make the holes' density-of-states mass lighter.", "The remaining notes are on the crystal's structure and ground state.", "r²SCAN+rVV10 puts Cu's and Ag's filled d levels too high, so such a compound's gap is typically 1 to 2 eV too narrow, and can close."], "caution": "Some of these results are doubtful; see the notes after them.", "structure": {"cell": {"a": 6.309, "c": 17.555}, "sites": [["Cu", "6c", 0, 0, 0.2583], ["Sn", "3a", 0, 0, 0], ["Cl", "18f", -0.0159, 0.3127, 0.9182]], "relaxed_in": "r²SCAN+rVV10", "starting_structure": "a calculated one, made by putting other elements into a structure from the Materials Project or the Crystallography Open Database and relaxing it with the learned potential PET-OMat"}, "values": {"electron_mass_mₑ": 0.5, "electron_masses_by_direction_mₑ": {"in the ab plane": 0.41, "along c": 0.97}, "electron_density_of_states_mass_mₑ": 0.5, "effective_density_of_conduction_states_at_300_K_per_cm3": 8.8e+18, "conduction_bottom_at": "Γ", "distance_to_the_next_conduction_band_eV": 3.24, "hole_mass_mₑ": 4.7, "hole_masses_by_direction_mₑ": {"in the ab plane": 3.2, "along c": 42}, "hole_density_of_states_mass_mₑ": 10, "effective_density_of_valence_states_at_300_K_per_cm3": 8.4e+20, "valence_top_at": "Γ", "distance_to_the_next_valence_band_eV": 0.0}, "ground_state": {"method": "r²SCAN+rVV10", "program": "dft", "energy_above_hull_meV_per_atom": 0, "magnetic_order": "none"}, "notes_on_the_results": {"notes": ["Two bands meet at the valence top, to within 5 meV.", "The gap of these bands, 0.90 eV, is well under HSE06's with spin–orbit coupling, 2.00, so their edges may be other states than the real ones, or have other shapes."], "on_the_method": {"known_error": "We have no test on bands as narrow as its holes', whose masses depend strongly on the functional, and whose real carriers often hop as small polarons."}}, "run_times": {"this_property": ["r²SCAN+rVV10 single point with band energies, 5 runs (9 atoms, 5×5×5 k-mesh): from 7 s (bands at 56 k-points) to 25 s (bands at 320 k-points) on 16 vCPUs, summing to 60 s.", "r²SCAN+rVV10 single point with band energies (9 atoms, 5×5×5 k-mesh, bands at 1 k-point): 11 s on 4 vCPUs (Intel Xeon).", "BoltzTraP2, band interpolation and Boltzmann transport (9 atoms, 5 bands, 346 irreducible k-points): 5 s on 4 vCPUs (AMD EPYC).", "Together these used 17 vCPU-minutes."]}}